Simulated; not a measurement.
{"formula": "KAl2Br8", "space_group": "P-1", "property": "relaxed structure and formation energy", "method": {"name": "r²SCAN+rVV10", "program": "dft", "known_error": "On layered crystals in our tests, it missed measured formation enthalpies by 0.08 eV per atom and volumes by 1.9% on average. Its competing phases and elements may have used any of our builds. Put on one zero, their energies agreed within 0.13 meV per atom in nine of ten, but about one magnetic run in fifty ended in another state."}, "notes": ["The hull is built from a list of measured and predicted phases of these elements, in the same method. Most of those were relaxed by a learned potential and then loosely by DFT, which in a few left the potential's cell as it was.", "A label such as Br1 counts that element's sites, in the structure's order.", "The formation energy is relative to bcc K, fcc Al and solid Br₂.", "Our list of phases has no other structure of this formula, so none was compared.", "Its gap is called direct or indirect in the zone of the magnetic cell, which is twice as large as the crystal's primitive cell and folds its bands.", "Where the moments lie on non-metals, the gap in r²SCAN+rVV10 can be far narrower than a hybrid functional's.", "r²SCAN+rVV10 can choose the wrong magnetic order, or give one to a crystal that really has none."], "caution": "Some of these results are doubtful; see the notes after them.", "structure": {"cell": {"a": 6.448, "b": 7.798, "c": 7.911, "alpha": 75.87, "beta": 87.38, "gamma": 75.2}, "sites": [["K", "1a", 0, 0, 0], ["Al", "2i", 0.1952, 0.3231, 0.2762], ["Br", "2i", 0.1311, 0.7413, 0.7189], ["Br", "2i", 0.1805, 0.6167, 0.2868], ["Br", "2i", 0.3804, 0.1644, 0.5475], ["Br", "2i", 0.3845, 0.2272, 0.0496]], "relaxed_in": "r²SCAN+rVV10", "before_relaxation": {"source": "a calculated one from the Alexandria database", "space_group": "C2/m", "cell": {"a": 11.101, "b": 12.161, "c": 7.792, "beta": 106.39}, "sites": [["K", "2a", 0, 0, 0], ["Al", "4i", 0.2469, 0, 0.6887], ["Br", "4i", 0.2404, 0, 0.3888], ["Br", "4i", 0.4718, 0, 0.8036], ["Br", "8j", 0.165, 0.1556, 0.7817]]}}, "values": {"formation_energy_eV_per_atom": -1.236, "energy_above_hull_meV_per_atom": 75, "cohesive_energy_eV_per_atom": 3.08, "band_gap_eV": 0.85, "gap_is_direct": false, "least_direct_gap_eV": 0.88, "density_g_per_cm3": 3.26, "volume_Å3_per_atom": 33.9, "magnetic_order": "antiferromagnetic", "kind_of_order_is_decided_in_this_method": false, "net_moment_μB_per_formula_unit": 0.0, "dimensions_of_bonding": 2, "is_polar": false, "nearest_neighbours_Å": {"Al–Br": 2.28, "K–Br": 3.25}, "neighbours": {"K": "8 Br (6 at 3.25 to 3.48 and 2 at 3.96 Å) [2 more Br at 4.36 Å]", "Al": "4 Br (1 at 2.28, 2 at 2.29 and 1 at 2.40 Å) [AlBr₄ tetrahedron, angles 99 to 115°]", "Br1": "1 Al at 2.28 Å and 1 K at 3.30 Å", "Br2": "1 Al at 2.29 Å and 1 K at 3.25 Å", "Br3": "1 Al at 2.40 Å", "Br4": "1 Al at 2.29 Å and 2 K at 3.48 and 3.96 Å"}, "lowest_mixture_of_other_formulas": [{"formula": "KAlBr4", "space_group": "Pnna", "share_of_atoms": 0.545, "formation_energy_eV_per_atom": -1.573, "structure_is_by_analogy": true}, {"formula": "AlBr3", "space_group": "C2/m", "share_of_atoms": 0.364, "formation_energy_eV_per_atom": -1.246, "structure_is_by_analogy": true}, {"formula": "Br2", "share_of_atoms": 0.091}], "energy_above_that_mixture_meV_per_atom": 75}, "notes_on_the_results": {"notes": ["DFT reaches this structure both by itself and after a learned potential has taken the relaxation's first steps. No distortion of lower symmetry was looked for, except any that an order of spins or orbitals brings, so the crystal may be unstable against one.", "The lowest orders that were compared lie within 1 meV per magnetic atom of each other, so in this method the crystal would order only below about 10 K, if at all, unless other pairs of spins couple more strongly.", "The crystal's relaxation began in space group C2/m with 11 atoms in the primitive cell, and didn't keep that symmetry.", "The strongest bonds, judged by their lengths, form layers, and the shortest contact between those is Br–Br at 2.89 Å.", "The AlBr₃ in the mixture lies 26 meV per atom below a measured form, which is in space group P2_1/c (COD 1557154).", "The magnetic order is undecided, since the lowest states are too close to rank with confidence.", "The gap depends on the order: in r²SCAN+rVV10 and on the same k-points, another state, with a net moment of 1.0 μB per formula unit, has a gap that is 0.06 eV narrower."]}, "run_times": {"relaxation_and_ground_state": ["The learned potential PET-MAD, first guess at the structure, which DFT may not use (11 atoms): 23 s on 4 vCPUs (Intel Xeon).", "r²SCAN+rVV10 single point, 3 runs (11 atoms): from 13 s (45 k-points, light settings) to 22 s (24 k-points, spin-polarised) on 4 vCPUs (Intel Xeon), summing to 54 s.", "r²SCAN+rVV10 single point, 33 runs (spin-polarised, light settings): from 5 s (11 atoms, 4×4×4 k-mesh) to 25 s (22 atoms, 32 k-points) on 16 vCPUs (Intel Xeon), summing to 7.3 min.", "r²SCAN+rVV10 relaxation, 6 runs (spin-polarised): from 9 s (11 atoms, 30 k-points, 2 steps) to 63 s (22 atoms, 48 k-points, 15 steps) on 16 vCPUs (Intel Xeon), summing to 2.8 min.", "r²SCAN+rVV10 single point with band energies, 2 runs (22 atoms, 48 k-points, spin-polarised): 45 s (bands at 45 k-points) and 2.0 min (bands at 117 k-points) on 16 vCPUs (Intel Xeon).", "Together these used 3.5 vCPU-hours."]}}